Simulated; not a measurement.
{"step": "Mo(CO)5* → Mo(CO)4* + CO*", "face": "Mo₃Si(110)", "about": "Part of a network of reactions for the thermal atomic layer deposition of Mo3Si on itself. The slab was cut from the crystal at rev-vdW-DF2's lattice (a = 4.891 Å), and is 6.7 Å thick, with its lowest 44% of atoms held and Si outermost. In rev-vdW-DF2 it had the lowest surface energy of 15 endings of 5 low-index faces that aren't polar, each in its smallest cell, at chemical potentials midway between those of the film's equilibria with its two neighbouring solids. In rev-vdW-DF2's tests of this slab with Cl, CO and an adatom, a finer k-mesh than the energies' moved an energy of adsorption by up to 0.008 eV (0.5%), a wider cell (where the site was the same) by 0.005 eV (0.3%), and more held layers by 0.05 eV (3.1%), where the percentages are of those energies' mean size.", "method": "Plane-wave PAW DFT in our DFT code. rev-vdW-DF2 made the structures and vibrations, from starts that learned potentials proposed, and r²SCAN+rVV10, optB88-vdW and RPBE are single points on those structures. optB88-vdW is close kin to rev-vdW-DF2, so their agreement shows little, and RPBE has no dispersion, so it binds large fragments too weakly. A star marks what is adsorbed. Each fragment is alone in its cell on a clean face, where a film that grows is crowded and rough. Energies are electronic, with no zero-point energy unless they say so. The slab is Mo72Si36, with its lowest 48 atoms held, in a cell of 2.03 nm² by 25 Å, with a dipole correction. Its k-mesh is 2×2 shifted for structures and 2×2 shifted for energies, which are extrapolated from a Gaussian smearing of 0.2 eV. Each energy had a search for lower electronic states. rev-vdW-DF2's also tested for a magnet, and the other methods have spin only where it found one. Wavenumbers are with the slab held still, so by the reduced mass the stretch of a bond to one of its atoms is too low, by up to about half where that atom is much the lighter. Reactants and products are each at their lowest found, and apart, from runs that aren't among those timed here. Atoms count as bonded within 1.22 times the sum of their covalent radii plus 0.1 Å, and hollows of different stacking aren't told apart.", "search": "The learned potential PET-MAD began 18 scans and 40 guesses with the bonds half made, and refined the lowest, which it also tried at 24 other places. Another learned potential climbed from 32 copies of the lowest tops. DFT tried 2 of the lowest paths, and a lower one may exist. Moves between sites and conformers are taken to be faster than the step. One calculator jumped between all these structures, which is the likely cause of any warning on its trajectory's energy.", "known_errors": ["Against 15 barriers of small molecules on Ru, Rh, Ir and NiAl, derived from measurements (three are those of functionals that match molecular beams, one of them RPBE), the mean absolute error was 0.41 eV (46% of the mean size) in rev-vdW-DF2, 0.50 (55%) in r²SCAN+rVV10, 0.35 (39%) in optB88-vdW and 0.16 (18%) in RPBE. On average rev-vdW-DF2 put the 7 from the gas 0.56 eV (77%) too low, the 5 splittings on the surface 0.29 eV (31%) too low and the 3 recombinations 0.28 eV (22%) too high. In rev-vdW-DF2, 29 differences between them of over 0.2 eV (0.87 on average) were 58% off, and 86% had the right sign. So rev-vdW-DF2 missed our pass mark (0.2 eV and 25%, with differences under 50% off and 85% right in sign). RPBE met it. Trends between faces are barely tested. No measured case had a halogen, a precursor or a large ligand, or was on Mo or a silicide.", "In all 26 whole reactions that were checked against tabulated enthalpies (of metal halides, carbonyls and RuO₄), all four methods put the way from the gaseous precursor to the film too far uphill, by a mean 1.6 to 1.9 eV a molecule (47% to 57% of the mean size). Their spread doesn't show this error, and how it's shared among the steps is unknown.", "A random 162 steps were searched again on PET-MAD alone, about three times as hard and from another seed. In rev-vdW-DF2 its top was over 0.1 eV lower (about 14% of a typical barrier) in 24, and that much higher in 11. Only 10 of the lower ones were converged saddles that lead to the products, and those were at most 0.5 eV lower.", "As a test of the program alone, VASP made r²SCAN+rVV10 single points on the same structures for 1099 steps of smaller fragments without spin. Its barriers differed from our DFT code's by a mean 0.004 eV (0.6% of their mean size), and by at most 0.03."], "outcome": "The top is a saddle that was converged on DFT's forces, with a negative curvature along its mode. DFT relaxations from its two sides gave the structures before and after it. Those could stop at 0.05 eV/Å, so either may be a shelf and no true minimum. The saddle's mode hardly changes the reacting Mo–C distance, so it's mainly another motion, such as a turn, a slide or an approach to the slab.", "top_above_the_reactants_eV": {"rev-vdW-DF2": 0.28, "r²SCAN+rVV10": 0.26, "optB88-vdW": 0.21, "RPBE": 0.05, "range": "0.23 eV, 115% of their mean size (0.07 eV without RPBE)"}, "reaction_energy_eV": {"rev-vdW-DF2": -0.89, "r²SCAN+rVV10": -0.93, "optB88-vdW": -0.97, "RPBE": -1.26, "range": "0.37 eV, 37% of their mean size (0.08 eV without RPBE)", "signs": "agree"}, "rates": {"about": "By transition-state theory, at kT/h over the highest in free energy of the top and the two sides, with no tunnelling, diffusion or count of equivalent paths. Where two fragments meet, a constant is per site, and is to be multiplied by both coverages. The adsorbate's atoms vibrate harmonically on a rigid slab, with imaginary modes and those under 50 cm⁻¹ raised to that, which understates the entropy of what is loosely bound.", "°C": [200, 300, 400], "forward": {"rev-vdW-DF2_zero_point_change_to_the_top_eV": 0.02, "rev-vdW-DF2_prefactor_over_the_top_at_300_°C_per_s": "8.4e+12", "log10_rate_constant_per_s": {"rev-vdW-DF2": [9.7, 10.3, 10.7], "r²SCAN+rVV10": [10.0, 10.5, 10.9], "optB88-vdW": [10.5, 10.9, 11.2], "RPBE": [12.2, 12.3, 12.4], "range": [2.5, 2.0, 1.7], "range_without_RPBE": [0.8, 0.6, 0.5]}}, "backward": {"rev-vdW-DF2_zero_point_change_to_the_top_eV": -0.02, "rev-vdW-DF2_prefactor_over_the_top_at_300_°C_per_s": "1.1e+12", "log10_rate_constant_per_s": {"rev-vdW-DF2": [-0.1, 2.0, 3.5], "r²SCAN+rVV10": [-0.4, 1.8, 3.3], "optB88-vdW": [-0.3, 1.9, 3.4], "RPBE": [-1.7, 0.7, 2.4], "range": [1.6, 1.3, 1.1], "range_without_RPBE": [0.3, 0.2, 0.2]}}}, "in_rev-vdW-DF2": {"apart": {"Mo(CO)5*": "Mo to 2 Mo and 2 Si; C to 2 Mo and 1 Si; O to 1 Mo; C to 1 Mo", "Mo(CO)4*": "Mo to 2 Mo and 2 Si", "CO*": "C to 1 Mo"}, "along_the_path": {"before": {"eV_against_the_top_on_the_structures_mesh": -0.2, "parting_Mo1–C4_Å": 2.29, "bonded": "Mo to 2 Mo and 2 Si; C to 2 Mo and 1 Si; O to 1 Mo; C to 1 Mo"}, "top": {"eV_against_the_top_on_the_structures_mesh": 0.0, "parting_Mo1–C4_Å": 2.94, "bonded": "Mo to 2 Mo and 1 Si; C to 2 Mo and 1 Si; C to 1 Mo"}, "after": {"eV_against_the_top_on_the_structures_mesh": -1.16, "parting_Mo1–C4_Å": 4.05, "bonded": "Mo to 2 Mo and 2 Si; C to 1 Mo"}}, "at_the_top": {"bonds_to_the_slab_Å": {"Mo1–Si(s)": [2.62], "Mo1–Mo(s)": [2.86, 3.08], "C4–Mo(s)": [2.0, 2.49], "C4–Si(s)": [2.43], "C10–Mo(s)": [2.63]}, "own_bonds_Å": {"Mo1–C2": 1.97, "C2–O3": 1.16, "C4–O5": 1.2, "Mo1–C6": 2.01, "C6–O7": 1.15, "Mo1–C8": 2.06, "C8–O9": 1.15, "Mo1–C10": 2.04, "C10–O11": 1.17}, "bader_charge_e": -0.85, "bader_charges_e": {"Mo1": 1.09, "C2": 0.81, "O3": -1.11, "C4": 0.38, "O5": -1.12, "C6": 0.86, "O7": -1.09, "C8": 0.85, "O9": -1.11, "C10": 0.71, "O11": -1.12}, "work_function_eV": {"clean": 4.7, "with_it": 5.14}, "d_band_centre_of_the_bonded_atoms_when_clean_eV": -0.28, "largest_move_of_a_slab_atom_Å": 0.24, "wavenumbers_cm-1": "42i 35 40 50 61 66 73 81 82 93 123 152 157 327 349 359 386 389 401 417 428 442 458 466 497 524 538 582 1652 1884 1936 1971 2010", "structure_Å": "Mo1 0.00 0.00 2.00; C2 1.02 -1.35 3.00; O3 1.62 -2.17 3.56; C4 -0.84 2.70 1.21; O5 -1.54 3.21 2.05; C6 -1.03 0.64 3.60; O7 -1.63 1.01 4.51; C8 1.41 1.34 2.66; O9 2.20 2.05 3.10; C10 -1.47 -1.41 2.03; O11 -2.31 -2.13 2.39; Mo(s) -0.82 -1.11 -0.50; Mo(s) 0.17 1.98 -0.36; Si(s) 1.71 -0.17 0.01; Mo(s) -2.42 3.53 -0.53; Si(s) 0.14 4.54 -0.04"}}, "notes": ["Whatever has over nine atoms other than H is in a wider cell than the rest. Each energy is taken against its own cell's clean slab."], "run_times": ["a search for a fragment's poses with the learned potential PET-MAD (119 atoms): 1,654 s on 16 vCPUs (AMD EPYC).", "a search for a step's saddles with the learned potential PET-MAD (119 atoms): 3,220 s on 16 vCPUs (AMD EPYC).", "rev-vdW-DF2 search for a saddle and its ends in our DFT code, with the learned potential PET-MAD choosing the steps, 2 runs (119 atoms): 802 to 2,856 s each on 16 vCPUs (AMD EPYC).", "rev-vdW-DF2 relaxation of a slab in our DFT code (108 atoms): 55 s on 16 vCPUs (AMD EPYC).", "rev-vdW-DF2 single point on a slab in our DFT code, with a search for lower electronic states, 3 runs (108 to 119 atoms): 33 to 445 s each on 16 vCPUs (AMD EPYC).", "r²SCAN+rVV10 single point on a slab in our DFT code, with a search for lower electronic states, 2 runs (108 to 119 atoms): 122 to 316 s each on 16 vCPUs (AMD EPYC).", "optB88-vdW single point on a slab in our DFT code, with a search for lower electronic states, 2 runs (108 to 119 atoms): 48 to 108 s each on 16 vCPUs (AMD EPYC).", "RPBE single point on a slab in our DFT code, with a search for lower electronic states, 2 runs (108 to 119 atoms): 31 to 73 s each on 16 vCPUs (AMD EPYC).", "searches for saddles and their ends with a learned potential, and not DFT (119 atoms): 29 s on one shared H100.", "rev-vdW-DF2 force constants of an adsorbate by finite differences in our DFT code, 2 runs (119 atoms): 1,758 to 1,773 s each on 16 vCPUs (AMD EPYC, Intel Xeon)."]}